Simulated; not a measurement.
{"property": "core-level binding energies and their shifts (XPS)", "surface": "bare Si₀.₅Ge₀.₅(100), with buckled dimers (p(2×2))", "species": "Hhfac (hexafluoroacetylacetone (enol)), adsorbed whole. 1 of its O is bonded to 1 Si of the surface; 1 of its C is bonded to 1 Ge of the surface.", "structure_from": "r²SCAN+rVV10 in our DFT code relaxed it, after a search with a learned potential. It's the lowest structure found in which the adsorbate stays whole, and its reactions, which may lead lower, weren't searched for. In that functional it lies at -2.57 eV from the clean slab and the free adsorbate.", "series": ["Core levels after adsorption of Hhfac on the bare (100) faces of group IV, changing the crystal", "Core levels after adsorption of Hhfac on Si₀.₅Ge₀.₅(100), changing how the surface is ended"], "slab": "The slab was cut from the bulk crystal, with 7 atomic layers and an H-capped back. The lowest 2 layers and their H are held. Here its cell has 28 Si, 28 Ge, 18 H, 2 O, 5 C and 6 F in all, on 1.22 nm², which makes 0.82 of the added species per nm². The alloy is one random arrangement, with each layer half Ge and every dimer Si–Ge, whereas Ge gathers at a real face.", "definition": "A binding energy is the energy that takes one electron out of that atom's core shell, with the other electrons relaxed and the nuclei held, as in the main line of an X-ray photoelectron spectrum (XPS). It counts from the clean face's vacuum level, with the substrate's own lines held where they are on the clean face, as spectra are aligned in practice. A measured spectrum counts from the sample's Fermi level, and so lies several eV lower, so it's the distances between the lines here, the substrate's included, that compare with one. A shift is this line less the other, so that a positive one is a higher binding energy. Its initial-state part is the change in the depth of the shell's Kohn–Sham level without a hole, and its final-state part is the rest, which is negative where the hole is better screened. Satellites, multiplets and vibrations are left out.", "method": "Plane-wave PAW DFT in VASP 6.6.1, in r²SCAN, HSE06 and PBEsol, all on that one structure, with a cutoff of 450 eV, real-space projectors, Gaussian smearing of 0.05 eV, a shifted 2×2 mesh, and the Coulomb kernel cut off across the vacuum. The PAW files are Si_GW, Ge_d, H, O, C and F. Each energy is the difference of two self-consistent total energies, with and without the hole (ΔSCF). The hole is spherical and has no spin, and the rest of the core is frozen. The runs have no spin. The electron leaves the slab. Our own classical correction turns the thin slab, with a hole in every cell, into a thick solid with one hole. It treats the hole as a charge in a layered dielectric (after Komsa and Pasquarello, Phys. Rev. Lett. 110, 095505, 2013), whose permittivity is the slab's own answer to a field in r²SCAN. With a hole the bands' fillings are held, with few or no empty bands, so VASP's warnings of too few bands and of their order are expected. The energy is minimised until a step gains under 3 meV, or for at most 16 steps (twice, if those still gain over 30), in PBEsol from the ground state's orbitals, and then in each other functional from the last one's. That aims at the state which grows out of the ground state, though where the hole pulls an empty level down, electrons can drift into it. Ge's 3d shell is in the valence, so a hole in its 3p shell stands in for one in 3d. HSE06 took one point of that mesh, plus r²SCAN's change from there to the whole mesh. Charges are Bader's, from critic2, and count the hole's own. They're only a rough guide to a shift, since a hole makes its atom's basin swell, and the border between two atoms of one element moves easily. So a species' gain of Bader electrons overstates what the hole draws from the slab, most of all where its atom is bonded to the surface. A bond here is a distance within about 0.4 Å of the sum of two covalent radii.", "scale": "The calculation gives only differences, so each functional is made to match one measured line of each element, which no shift depends on: O 1s at 539.9 eV in H2O gas (as given by Ozaki et al., 2016); C 1s at 290.84 eV in CH4 gas (as given by Wang and Chong, 2025); F 1s at 694.31 eV in HF gas (as given by Beach, 1985); Ge 3d5/2 at 36.85 eV in GeH4 gas (our estimate from the unresolved doublet's 36.9 eV in Perry and Jolly, 1973, on a later calibration); Si 2p3/2 at 107.1 eV in SiH4 gas (our estimate from the 107.3 eV that Ozaki et al., 2016 give for Si 2p, which we take for the doublet's centre).", "known_errors": "Our lab check was on bare and ended faces of Si, Ge, diamond and SiC, small organic molecules on Si and Ge, and bare III–V faces. r²SCAN missed 31 measured shifts between two lines of one element in one sample by 0.12 eV on average, or 25% of their mean size (HSE06 by 0.12 eV and PBEsol by 0.14 eV), and by 0.6 at most, and had the right sign in 24 of the 25 of 0.2 eV or more. It missed 6 distances between lines of unlike elements by 0.17 eV on average, or 0.06% (HSE06 by 0.16 eV and PBEsol by 0.24 eV), and by 0.3 at most. In a change of those from one species or surface to another it missed by 0.23 eV, or 25% of the changes' mean size. That met our own marks. It had no case like this one, with such a species on this sort of substrate, so these values' errors may be larger. On the molecules by which we chose the PAW files, r²SCAN's shifts differed on average from those of all-electron PySCF, whose whole core relaxes, by 0.03 eV for O (2%; 8 molecules; 0.05 eV in the final-state part alone), 0.05 eV for C (1%; 10 molecules; 0.03 eV in the final-state part alone), 0.03 eV for F (3%; 8 molecules; 0.01 eV in the final-state part alone), 0.04 eV for Ge (1%; 5 molecules; 0.10 eV in the final-state part alone) and 0.18 eV for Si (7%; 6 molecules; 0.11 eV in the final-state part alone). In tests on a few insulators and semiconductors, a line moved by 0.03 eV on average and 0.16 at most with the holes twice as far apart, at the same coverage (21 holes, in PBEsol); by 0.03 eV on average and 0.10 at most with a thicker slab (9 holes, in PBEsol); by 0.01 eV on average and 0.08 at most with a finer k-mesh (15 holes, in PBEsol); by 0.03 eV on average and 0.13 at most with a cutoff of 600 eV and exact projectors (9 holes, in r²SCAN). Between our thin slabs of one compound, the distance of the substrate's own lines from each other varies by up to about 0.4 eV (0.7 in SrTiO₃). No shift of a surface species from a free molecule was checked against measurements, and such a one also has the error of the face's vacuum level. The lines are for this coverage, and include the field of the species in the other cells. In three PBEsol tests outside metals, a quarter of the coverage moved a line by 0.14 to 0.37 eV, or 14 to 27% of the species' change to the vacuum level. A line also depends on its structure: bonds 0.02 Å shorter moved one molecule's Hf 4f by 0.22 eV.", "substrate": {"about": "Its own lines are of a hole on one atom near the clean slab's middle, which is only 4 Å under its outermost atoms, moved by their initial-state shifts to the mean of that element's atoms there.", "binding_energy_eV": {"Si 2p3/2": {"r²SCAN": 104.21, "HSE06": 104.23, "PBEsol": 104.29}, "Ge 3d5/2": {"r²SCAN": 33.92, "HSE06": 33.94, "PBEsol": 33.93}}, "standard_deviation_of_those_atoms'_levels_in_r²SCAN_eV": {"Si": 0.13, "Ge": 0.08}, "electronic_permittivity_in_the_slab's_middle_in_r²SCAN": 13.4, "change_of_the_vacuum_level_from_the_clean_face's_in_r²SCAN_eV": 0.09}, "lines": [{"line": "O 1s", "atom": "O1", "which_is": "O in Hhfac, bonded to C, and to Si of the surface", "atoms_like_it_with_itself": 1, "bond_lengths_ang": {"C": [1.35], "surface Si": [1.7]}, "height_over_the_clean_face's_outermost_heavy_atom_ang": 1.1, "binding_energy_eV": {"r²SCAN": 537.35, "HSE06": 537.25, "PBEsol": 537.32}, "shifts": [{"from": "free Hhfac's O bonded to C", "eV": {"HSE06": -1.66, "PBEsol": -1.62}, "initial-state_part_in_r²SCAN_eV": 0.18, "final-state_part_in_r²SCAN_eV": -1.73}], "in_r²SCAN": {"bader_charge_without_and_with_the_hole_e": [-1.38, -0.82], "species'_gain_of_bader_electrons_with_the_hole": 0.23, "correction_for_the_hole's_images_already_included_eV": 2.64}}, {"line": "C 1s", "atom": "C2", "which_is": "C in Hhfac, bonded to O and 2 C, and to Ge of the surface", "atoms_like_it_with_itself": 1, "bond_lengths_ang": {"O": [1.43], "C": [1.49, 1.52], "surface Ge": [2.03]}, "height_over_the_clean_face's_outermost_heavy_atom_ang": 1.5, "binding_energy_eV": {"r²SCAN": 291.25, "HSE06": 291.34, "PBEsol": 291.24}, "shifts": [{"from": "free Hhfac's C bonded to O and 2 C (the one at 294.33 eV in r²SCAN, 1.31, 1.36 and 1.52 Å from its heavy neighbours)", "eV": {"r²SCAN": -3.08, "HSE06": -3.14, "PBEsol": -3.02}, "initial-state_part_in_r²SCAN_eV": -0.92, "final-state_part_in_r²SCAN_eV": -2.16}], "in_r²SCAN": {"bader_charge_without_and_with_the_hole_e": [0.29, -0.57], "species'_gain_of_bader_electrons_with_the_hole": 0.45, "correction_for_the_hole's_images_already_included_eV": 2.66}}, {"line": "F 1s", "atom": "F3", "which_is": "F in Hhfac, bonded to C", "atoms_like_it_with_itself": 6, "bond_lengths_ang": {"C": [1.34]}, "height_over_the_clean_face's_outermost_heavy_atom_ang": 3.8, "binding_energy_eV": {"r²SCAN": 692.93, "HSE06": 692.93, "PBEsol": 692.86}, "shifts": [{"from": "free Hhfac's F bonded to C (the mean of 6 such atoms, at 694.49 eV in r²SCAN, which lie from 694.41 to 694.63)", "eV": {"r²SCAN": -1.56, "HSE06": -1.6, "PBEsol": -1.59}, "initial-state_part_in_r²SCAN_eV": -0.34, "final-state_part_in_r²SCAN_eV": -1.22}], "in_r²SCAN": {"bader_charge_without_and_with_the_hole_e": [-0.67, 0.07], "species'_gain_of_bader_electrons_with_the_hole": 0.18, "range_of_the_like_atoms'_initial-state_shifts_from_this_one_eV": [-0.19, 0.14], "correction_for_the_hole's_images_already_included_eV": 3.15}}, {"line": "O 1s", "atom": "O4", "which_is": "O in Hhfac, bonded to H and C", "atoms_like_it_with_itself": 1, "bond_lengths_ang": {"H": [0.97], "C": [1.43]}, "height_over_the_clean_face's_outermost_heavy_atom_ang": 1.7, "binding_energy_eV": {"r²SCAN": 537.83, "HSE06": 537.81, "PBEsol": 537.76}, "shifts": [{"from": "free Hhfac's O bonded to H and C", "eV": {"r²SCAN": -2.61, "HSE06": -2.6, "PBEsol": -2.64}, "initial-state_part_in_r²SCAN_eV": -1.05, "final-state_part_in_r²SCAN_eV": -1.56}], "in_r²SCAN": {"bader_charge_without_and_with_the_hole_e": [-1.18, -0.74], "species'_gain_of_bader_electrons_with_the_hole": 0.27, "correction_for_the_hole's_images_already_included_eV": 2.73}}, {"line": "C 1s", "atom": "C5", "which_is": "C in Hhfac, bonded to 3 F and C", "atoms_like_it_with_itself": 2, "bond_lengths_ang": {"F": [1.35, 1.35, 1.35], "C": [1.52]}, "height_over_the_clean_face's_outermost_heavy_atom_ang": 1.9, "doubt": "Its energy was slow to settle, probably as electrons drifted into a level that the hole pulls down. So every functional's value may include some or all of that transfer, and a measured line may be split, or lie higher. ", "binding_energy_eV": {"r²SCAN": 296.82, "HSE06": 297.07, "PBEsol": 296.56}, "shifts": [{"from": "free Hhfac's C bonded to 3 F and C (the one at 299.11 eV in r²SCAN, 1.34, 1.34, 1.34 and 1.52 Å from its heavy neighbours)", "eV": {"r²SCAN": -2.29, "HSE06": -2.29, "PBEsol": -2.33}, "initial-state_part_in_r²SCAN_eV": -0.55, "final-state_part_in_r²SCAN_eV": -1.74}], "in_r²SCAN": {"bader_charge_without_and_with_the_hole_e": [1.82, 0.85], "species'_gain_of_bader_electrons_with_the_hole": 0.25, "correction_for_the_hole's_images_already_included_eV": 2.77}}, {"line": "C 1s", "atom": "C6", "which_is": "C in Hhfac, bonded to 2 C and O", "atoms_like_it_with_itself": 1, "bond_lengths_ang": {"C": [1.34, 1.51], "O": [1.35]}, "height_over_the_clean_face's_outermost_heavy_atom_ang": 2.1, "doubt": "Its energy was slow to settle, probably as electrons drifted into a level that the hole pulls down. So every functional's value may include some or all of that transfer, and a measured line may be split, or lie higher. ", "binding_energy_eV": {"r²SCAN": 291.5, "HSE06": 291.61, "PBEsol": 291.42}, "shifts": [{"from": "free Hhfac's C bonded to O and 2 C (the one at 294.47 eV in r²SCAN, 1.23, 1.43 and 1.54 Å from its heavy neighbours)", "eV": {"r²SCAN": -2.97, "HSE06": -3.12, "PBEsol": -2.94}, "initial-state_part_in_r²SCAN_eV": -0.83, "final-state_part_in_r²SCAN_eV": -2.14}], "in_r²SCAN": {"bader_charge_without_and_with_the_hole_e": [0.62, -0.53], "species'_gain_of_bader_electrons_with_the_hole": 0.33, "correction_for_the_hole's_images_already_included_eV": 2.75}}, {"line": "C 1s", "atom": "C7", "which_is": "C in Hhfac, bonded to H and 2 C", "atoms_like_it_with_itself": 1, "bond_lengths_ang": {"H": [1.08], "C": [1.34, 1.49]}, "height_over_the_clean_face's_outermost_heavy_atom_ang": 2.2, "doubt": "Its energy was slow to settle, probably as electrons drifted into a level that the hole pulls down. So every functional's value may include some or all of that transfer, and a measured line may be split, or lie higher. ", "binding_energy_eV": {"r²SCAN": 289.54, "HSE06": 289.62, "PBEsol": 289.54}, "shifts": [{"from": "free Hhfac's C bonded to H and 2 C", "eV": {"r²SCAN": -2.25, "HSE06": -2.22, "PBEsol": -2.27}, "initial-state_part_in_r²SCAN_eV": -0.22, "final-state_part_in_r²SCAN_eV": -2.03}], "in_r²SCAN": {"bader_charge_without_and_with_the_hole_e": [-0.06, -1.21], "species'_gain_of_bader_electrons_with_the_hole": 0.32, "correction_for_the_hole's_images_already_included_eV": 2.75}}, {"line": "Ge 3d5/2", "atom": "Ge8", "which_is": "surface Ge bonded to 3 Si, and to C of the species", "atoms_like_it_with_itself": 1, "bond_lengths_ang": {"Si": [2.39, 2.4, 2.41], "species C": [2.03]}, "height_over_the_clean_face's_outermost_heavy_atom_ang": -0.5, "binding_energy_eV": {"r²SCAN": 34.17, "HSE06": 34.24, "PBEsol": 34.15}, "shifts": [{"from": "the substrate's own line", "eV": {"r²SCAN": 0.25, "HSE06": 0.3, "PBEsol": 0.23}, "initial-state_part_in_r²SCAN_eV": 0.09, "final-state_part_in_r²SCAN_eV": 0.16}], "in_r²SCAN": {"bader_charge_without_and_with_the_hole_e": [0.05, -0.58], "correction_for_the_hole's_images_already_included_eV": 2.38}}, {"line": "Si 2p3/2", "atom": "Si9", "which_is": "surface Si bonded to 3 Ge, and to O of the species", "atoms_like_it_with_itself": 1, "bond_lengths_ang": {"Ge": [2.38, 2.4, 2.41], "species O": [1.7]}, "height_over_the_clean_face's_outermost_heavy_atom_ang": -0.5, "binding_energy_eV": {"r²SCAN": 105.01, "HSE06": 105.03, "PBEsol": 105.01}, "shifts": [{"from": "the substrate's own line", "eV": {"r²SCAN": 0.8, "HSE06": 0.8, "PBEsol": 0.72}, "initial-state_part_in_r²SCAN_eV": 0.53, "final-state_part_in_r²SCAN_eV": 0.27}], "in_r²SCAN": {"bader_charge_without_and_with_the_hole_e": [1.04, 0.33], "correction_for_the_hole's_images_already_included_eV": 2.35}}], "agreement_of_the_functionals": {"shifts_whose_sign_they_agree_on": 9, "shifts_whose_sign_they_disagree_on": 0, "their_mean_span": "0.08 eV, or 4% of the shifts' mean size"}, "clean_face's_top_atoms'_binding_energies_in_r²SCAN_eV": ["Ge bonded to Si and 2 Ge, 0.0 Å deep: 33.40", "Si bonded to 3 Ge, 0.9 Å deep: 104.36", "Ge bonded to 2 Si and Ge, 0.0 Å deep: 33.38", "Ge bonded to 3 Si, 0.1 Å deep: 33.32", "Si bonded to Si and 2 Ge, 0.9 Å deep: 104.31", "Si bonded to 2 Si and Ge, 0.9 Å deep: 104.28", "Ge bonded to Si and 3 Ge, 1.5 Å deep: 33.81", "Si bonded to Si and 3 Ge, 1.6 Å deep: 104.17"], "structure": {"about": "In Å, with z along the outward normal. The atoms with lines are numbered, and the rest of the species and the slab's nearest atoms follow.", "cell_ang": [[11.067, 0.0, 0.0], [0.0, 11.067, 0.0], [0.0, 0.0, 24.0]], "atoms": ["O1 0.00 0.00 0.00", "C2 -2.10 2.14 0.32", "F3 -1.87 -1.40 2.64", "O4 -0.99 3.00 0.55", "C5 -3.38 2.87 0.71", "C6 -0.99 -0.04 0.91", "C7 -1.99 0.85 1.06", "Ge8 -2.01 1.85 -1.69", "Si9 -0.25 0.21 -1.67", "F -4.46 2.11 0.49", "F -3.54 4.01 0.02", "F -3.38 3.20 2.02", "C -0.80 -1.19 1.87", "F -0.52 -2.33 1.22", "F 0.24 -0.94 2.68", "H -2.72 0.63 1.84", "H -0.68 2.86 1.46", "Ge 1.62 1.23 -2.71", "Si -1.11 3.77 -2.79", "Si -3.90 0.98 -2.88", "Ge -1.24 -1.67 -2.78", "Ge -2.94 -2.60 -1.12", "Si -2.52 -0.32 -4.32", "Ge 0.26 2.47 -4.33", "Si 0.95 4.53 -2.03"]}, "run_times": ["the ground state of a slab in VASP, in PBEsol and then r²SCAN, with its answer to a field (87 atoms): 604 s on 16 vCPUs (Intel Xeon).", "the ground state of a slab in VASP, in PBEsol and then r²SCAN and then HSE06 (87 atoms): 1,081 s on 16 vCPUs (AMD EPYC).", "a core hole of a slab in VASP, in PBEsol and then r²SCAN, 9 runs (87 atoms): 355 to 728 s each on 16 vCPUs (AMD EPYC, Intel Xeon).", "a core hole of a slab in VASP, in PBEsol and then r²SCAN and then HSE06, 9 runs (87 atoms): 828 to 1,504 s each on 16 vCPUs (AMD EPYC, Intel Xeon)."]}